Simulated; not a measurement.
{"material": "amorphous Si₉₂Al₈ oxynitride with 90% N", "family": "silicate glasses and oxynitrides", "design": {"base": "Si", "second": "Al", "second_percent": 8, "third": null, "third_percent": 0, "fourth": null, "fourth_percent": 0, "nitrogen": 90}, "nominal_atomic_percent": {"Al": 3.4, "N": 51.73, "O": 5.75, "Si": 39.12}, "method": "One cell of this glass, which learned potentials quenched from the melt and DFT then relaxed. One cell's values scatter about the glass's. Springs kept the hot anions from pairing. So fast a quench leaves more disorder than a real glass has, and the composition may really crystallise or unmix. VASP then calculated the cells in r²SCAN+rVV10 at one k-point, without spin. A cell counts as relaxed if no force is over 0.15 eV/Å. A learned potential proposes how the ions follow a strain or a field, and directions in which it slides are pinned. That can leave one cell's modulus a fifth too high. The moduli are Voigt's averages, an upper bound. Neighbours are counted within 1.32 times the cation's usual distance to its three nearest anions, and their means are over the cations. The mean bond length averages each kind of bond's median. The formation energy is from the elements' crystals and molecules, whose runs had their own cutoff and k-meshes, with no correction. The electrons' responses are plain r²SCAN's. The spectrum is of independent electrons on a finer mesh, with the empty bands raised by HSE06's shift. Tauc's line is fitted where α is 30,000 to 200,000 per cm, and no gap is given where it ends well below the cells' lowest transitions. The index is at 633 nm, from ε∞ in a finite field, with that spectrum's dispersion.", "check_against_measurements": {"summary": "Against measurements on dense films and bulk glasses of oxides and oxynitrides, this method's mean error, and its root-mean-square error in a change, were: density 1% low and 5% (45 cases); Young's modulus 18% low and 21% (29 cases); index 1% high and 3% (34 cases); dielectric constant κ 3% low and 37% (76 cases); Tauc gap 13% low and 23% (31 cases, and 1 with no value). Over amorphous materials of all sorts, they were 1% high and 2% for 50 bond lengths, and 1% high and 13% for 53 coordination numbers. No formation energy or thermal conductivity was compared.", "properties": {"density": {"bar": "met", "least_change_taken_as_resolved": "12%"}, "Young's modulus": {"bar": "missed, with an error in a change of 21% (23% among films), against a bar of 11% and 64% for predicting no change", "least_change_taken_as_resolved": "26%"}, "refractive index": {"bar": "missed, with an error in a change of 4.1% among films, against a bar of 3.5% and 19% for predicting no change", "least_change_taken_as_resolved": "7%"}, "dielectric constant κ": {"bar": "missed, with an error in a change of 37% (45% among films), against a bar of 15% and 90% for predicting no change", "least_change_taken_as_resolved": "45%"}, "Tauc gap": {"bar": "missed, with an error in a change of 23%, against a bar of 9% and 39% for predicting no change", "least_change_taken_as_resolved": "26%"}, "mean bond length": {"bar": "missed, with an error in a change of 2.7% among films, against a bar of 2% and 22% for predicting no change", "least_change_taken_as_resolved": "4%"}, "mean coordination number": {"bar": "missed, with an error in a change of 13% (15% among films), against a bar of 10% and 69% for predicting no change", "least_change_taken_as_resolved": "17%"}}}, "atoms_in_the_cell": {"Al": 4, "N": 52, "O": 6, "Si": 39}, "density_g_per_cm3": 3.067, "youngs_modulus_gpa": 256.284, "mean_coordination": 4.047, "mean_bond_length_angstrom": 1.749, "formation_energy_ev_per_atom": -1.275, "static_dielectric_constant": 8.736, "refractive_index": 1.999, "tauc_gap_ev": 5.039, "bulk_modulus_gpa": 171.328, "shear_modulus_gpa": 102.457, "electronic_dielectric_constant": 3.892, "hse06_gap_between_levels_at_gamma_ev": 4.586, "failures": [], "structure_from_the_learned_potential": {"cubic_cell_side_angstrom": 10.32, "positions_angstrom": {"Al": [[7.984, 5.654, 7.663], [2.406, 3.425, 3.077], [4.594, 8.47, 5.544], [4.711, 9.312, 0.856]], "N": [[5.426, 10.261, 5.166], [0.528, 4.032, 0.092], [7.49, 6.201, 9.416], [4.612, 1.993, 9.09], [7.082, 3.234, 7.81], [9.324, 6.507, 3.774], [1.792, 2.472, 8.454], [3.824, 2.971, 1.941], [8.187, 3.905, 4.609], [10.174, 6.809, 9.463], [0.082, 8.73, 4.878], [6.0, 8.17, 6.848], [5.292, 3.372, 5.341], [8.678, 4.378, 1.931], [8.571, 7.835, 1.204], [2.815, 4.541, 4.546], [8.741, 6.996, 6.539], [4.972, 8.056, 3.774], [2.565, 2.12, 5.811], [2.712, 9.444, 5.144], [8.202, 9.738, 6.151], [6.441, 0.654, 7.913], [7.148, 2.472, 0.145], [7.472, 9.059, 3.111], [4.02, 5.897, 2.04], [4.719, 6.494, 9.037], [1.178, 1.35, 0.735], [5.153, 9.511, 9.45], [5.36, 0.159, 2.193], [6.296, 5.555, 6.864], [2.056, 7.429, 3.27], [2.334, 6.972, 0.175], [1.08, 6.333, 5.614], [0.74, 0.257, 6.793], [7.411, 1.76, 5.287], [3.413, 4.325, 10.042], [5.947, 4.773, 0.781], [4.052, 3.944, 7.342], [5.843, 7.766, 1.111], [8.051, 8.598, 8.658], [1.388, 5.21, 2.443], [9.422, 1.906, 9.26], [6.937, 6.202, 3.124], [1.781, 8.163, 7.81], [1.911, 5.57, 8.258], [6.361, 2.786, 2.761], [0.641, 2.874, 2.874], [7.55, 10.22, 0.211], [3.601, 0.053, 7.163], [9.41, 4.6, 8.139], [9.865, 2.554, 6.585], [1.073, 10.086, 2.648]], "O": [[3.049, 9.491, 0.931], [3.744, 6.923, 6.505], [3.835, 1.477, 3.855], [0.74, 9.208, 10.192], [9.079, 1.316, 1.761], [9.776, 1.073, 4.483]], "Si": [[0.319, 5.197, 9.09], [8.432, 1.345, 0.272], [1.197, 7.845, 9.469], [3.39, 3.184, 8.742], [9.873, 7.127, 5.304], [4.662, 0.394, 8.398], [4.319, 4.381, 1.177], [8.276, 5.147, 3.46], [0.124, 4.152, 1.781], [1.805, 5.847, 4.118], [5.391, 6.857, 2.638], [4.876, 1.79, 2.579], [6.838, 0.448, 6.123], [5.836, 9.527, 3.561], [6.028, 6.297, 10.212], [3.16, 5.876, 9.436], [8.991, 2.415, 5.139], [0.716, 2.391, 9.816], [0.318, 1.314, 2.32], [6.316, 2.266, 8.981], [7.752, 8.286, 6.97], [5.758, 4.0, 6.884], [7.123, 3.663, 1.39], [8.182, 7.452, 2.881], [8.912, 3.025, 7.976], [5.253, 6.744, 7.412], [6.665, 3.014, 4.414], [9.805, 10.134, 5.619], [3.621, 0.702, 5.341], [1.194, 1.923, 6.888], [6.821, 9.663, 9.081], [2.075, 6.672, 6.972], [1.51, 8.946, 3.885], [3.565, 3.555, 5.701], [7.377, 9.042, 1.392], [8.621, 7.373, 9.847], [2.408, 6.548, 1.831], [2.11, 9.564, 6.872], [1.597, 10.057, 0.978]]}}, "structure_relaxed_by_dft": {"cubic_cell_side_angstrom": 10.316, "positions_angstrom": {"Al": [[7.989, 5.664, 7.674], [2.398, 3.42, 3.073], [4.583, 8.458, 5.541], [4.704, 9.304, 0.855]], "N": [[5.418, 10.254, 5.172], [0.519, 4.031, 0.092], [7.495, 6.21, 9.42], [4.601, 1.989, 9.085], [7.074, 3.218, 7.807], [9.324, 6.498, 3.78], [1.789, 2.473, 8.451], [3.816, 2.977, 1.944], [8.184, 3.894, 4.595], [10.173, 6.812, 9.461], [0.087, 8.725, 4.874], [6.001, 8.163, 6.836], [5.296, 3.381, 5.337], [8.669, 4.374, 1.928], [8.577, 7.839, 1.211], [2.812, 4.531, 4.535], [8.747, 6.995, 6.54], [4.965, 8.058, 3.771], [2.566, 2.114, 5.811], [2.716, 9.433, 5.141], [8.198, 9.733, 6.147], [6.427, 0.65, 7.905], [7.143, 2.461, 0.138], [7.468, 9.056, 3.113], [4.026, 5.906, 2.032], [4.724, 6.489, 9.033], [1.173, 1.36, 0.743], [5.15, 9.501, 9.447], [5.349, 0.157, 2.193], [6.307, 5.55, 6.873], [2.049, 7.429, 3.264], [2.329, 6.976, 0.172], [1.087, 6.325, 5.609], [0.739, 0.255, 6.782], [7.405, 1.754, 5.289], [3.412, 4.325, 10.04], [5.95, 4.773, 0.776], [4.049, 3.94, 7.34], [5.852, 7.772, 1.109], [8.046, 8.602, 8.654], [1.394, 5.209, 2.437], [9.416, 1.903, 9.252], [6.937, 6.209, 3.129], [1.782, 8.153, 7.802], [1.902, 5.561, 8.257], [6.352, 2.783, 2.754], [0.634, 2.875, 2.884], [7.544, 10.211, 0.218], [3.6, 0.047, 7.156], [9.4, 4.598, 8.134], [9.864, 2.555, 6.578], [1.079, 10.085, 2.65]], "O": [[3.045, 9.495, 0.926], [3.748, 6.914, 6.501], [3.843, 1.485, 3.865], [0.742, 9.218, 10.178], [9.071, 1.321, 1.762], [9.768, 1.066, 4.479]], "Si": [[0.313, 5.195, 9.089], [8.428, 1.337, 0.27], [1.199, 7.849, 9.459], [3.383, 3.186, 8.743], [9.879, 7.123, 5.303], [4.652, 0.389, 8.399], [4.32, 4.385, 1.174], [8.268, 5.143, 3.455], [0.121, 4.152, 1.781], [1.811, 5.846, 4.112], [5.394, 6.858, 2.638], [4.864, 1.792, 2.57], [6.833, 0.442, 6.121], [5.834, 9.53, 3.564], [6.032, 6.298, 10.207], [3.158, 5.875, 9.431], [8.984, 2.414, 5.136], [0.71, 2.392, 9.809], [0.306, 1.312, 2.337], [6.307, 2.253, 8.974], [7.752, 8.283, 6.963], [5.758, 3.999, 6.884], [7.12, 3.651, 1.381], [8.196, 7.457, 2.886], [8.901, 3.023, 7.971], [5.26, 6.74, 7.41], [6.661, 3.002, 4.407], [9.8, 10.124, 5.622], [3.622, 0.698, 5.34], [1.19, 1.923, 6.886], [6.816, 9.662, 9.082], [2.078, 6.657, 6.97], [1.513, 8.94, 3.884], [3.569, 3.55, 5.694], [7.362, 9.033, 1.394], [8.626, 7.386, 9.845], [2.412, 6.552, 1.825], [2.105, 9.555, 6.864], [1.592, 10.067, 0.978]]}}, "run_times": ["melt and quench on the learned potential PET-MAD-S 1.6 (with VASP's single points, to correct its pressure), 6 runs (99 to 101 atoms): 4,069 to 7,776 s each on 4 vCPUs (AMD EPYC, Intel Xeon).", "r²SCAN+rVV10 relaxation in VASP, 6 runs (99 to 101 atoms): 226 to 333 s each on 16 vCPUs (AMD EPYC, Intel Xeon).", "r²SCAN response to a field in VASP, 4 runs (99 to 101 atoms): 756 to 1,053 s each on 16 vCPUs (AMD EPYC, Intel Xeon).", "r²SCAN+rVV10 force constants in VASP, 4 runs (99 to 101 atoms): 404 to 623 s each on 16 vCPUs (AMD EPYC, Intel Xeon).", "r²SCAN+rVV10 elastic constants in VASP, 6 runs (99 to 101 atoms): 614 to 1,140 s each on 16 vCPUs (AMD EPYC).", "HSE06 levels in VASP, 4 runs (99 to 101 atoms): 87 to 235 s each on 16 vCPUs (AMD EPYC).", "r²SCAN optical spectrum in VASP, 4 runs (99 to 101 atoms): 284 to 1,011 s each on 16 vCPUs (AMD EPYC)."]}